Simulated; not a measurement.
{"formula": "LaHBr2", "space_group": "P6_3/mmc", "property": "electronic permittivity and Born charges", "method": {"name": "HSE06 perturbation theory, with the ions held, on the structure from r²SCAN+rVV10", "program": "dft", "known_error": "In our tests of HSE06 on 19 crystals without moments, the electronic permittivity was typically 2% from the measured one, and at worst 35% too low."}, "notes": ["The indices and the reflectance, at normal incidence, hold well below the gap and above the vibrations, and the polarisability is by Clausius and Mossotti's relation. A single permittivity is a mean over directions, and the single index and the reflectance follow from the mean electronic permittivity. The principal indices are listed lowest first, and the birefringence is their spread.", "Tensors have x along a and y in the plane of a and b, and a Born tensor is that of the atom at its site's listed position, with a row for each direction of the field.", "The structure's stability wasn't tested in HSE06.", "The remaining notes are on the crystal's structure and ground state.", "The gap of a halide in r²SCAN+rVV10 is typically 25 to 35% too narrow, by our tests."], "structure": {"cell": {"a": 4.096, "c": 13.96}, "sites": [["La", "2b", 0, 0, 0.25], ["H", "2c", "1/3", "2/3", 0.25], ["Br", "4f", "1/3", "2/3", 0.6103]], "relaxed_in": "r²SCAN+rVV10", "starting_structure": "a calculated one from the Materials Project"}, "values": {"electronic_permittivity": 3.97, "refractive_index": 1.99, "principal_refractive_indices": [1.845, 2.063, 2.063], "birefringence": 0.218, "reflectance_below_the_gap": 0.11, "electronic_polarisability_Å3_per_formula_unit": 12.0, "electronic_permittivity_tensor": [[4.26, 0, 0], [0, 4.26, 0], [0, 0, 3.4]], "born_charges_e": [{"site": "La", "mean": 3.28, "tensor": [[3.88, 0, 0], [0, 3.88, 0], [0, 0, 2.09]]}, {"site": "H", "mean": -1.03, "tensor": [[-1.39, 0, 0], [0, -1.39, 0], [0, 0, -0.33]]}, {"site": "Br", "mean": -1.12, "tensor": [[-1.25, 0, 0], [0, -1.25, 0], [0, 0, -0.88]]}]}, "ground_state": {"method": "r²SCAN+rVV10", "program": "dft", "energy_above_hull_meV_per_atom": 0, "magnetic_order": "none"}, "run_times": {"this_property": ["HSE06 single point (8 atoms, 32 k-points): 12 s on 16 vCPUs (AMD EPYC).", "HSE06 DFPT permittivity and Born charges with their ground state (8 atoms, 32 k-points, 32-point k-mesh for the field's response in a reduced basis, 128-point k-mesh for the sum of the electric susceptibility, 9-point k-mesh for the exact exchange in that response): 9.8 min on 16 vCPUs (AMD EPYC).", "Together these used 2.7 vCPU-hours."]}}